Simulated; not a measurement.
{"formula": "C8H14Cl2N2O2Pd", "space_group": "P-1", "property": "spin–orbit splittings at the band edges", "method": {"name": "r²SCAN with spin–orbit coupling", "program": "dft", "known_error": "In our tests on 11 semiconductors with no atom heavier than tellurium, r²SCAN's split-off energies were typically 5% under the measured ones (in Carrier and Wei, arXiv:cond-mat/0403409), while its gaps are usually too narrow, and its spin splittings have had only one test against measurement (Sakano et al., arXiv:1205.3005)."}, "notes": ["The bands, and so the gap, were made self-consistent with spin–orbit coupling, with no atom moved.", "The crystal has an inversion, which with time reversal keeps every level twofold, so no band's spins are split.", "Coordinates of k are in the reciprocal axes of the conventional cell.", "The remaining notes are on the crystal's structure and ground state.", "In a crystal of molecules, the gap in r²SCAN+rVV10 was typically 35 to 45% narrower than by G₀W₀ in our tests."], "structure": {"cell": {"a": 7.353, "b": 8.4, "c": 9.39, "alpha": 85.25, "beta": 81.33, "gamma": 84.96}, "sites": [["N", "2i", 0.0911, 0.7727, 0.0551], ["N", "2i", 0.3926, 0.2888, 0.5546], ["H", "2i", 0.0241, 0.2667, 0.7266], ["H", "2i", 0.0371, 0.4103, 0.171], ["H", "2i", 0.0884, 0.0568, 0.5829], ["H", "2i", 0.1484, 0.3386, 0.8543], ["H", "2i", 0.1823, 0.5029, 0.2699], ["H", "2i", 0.1697, 0.2952, 0.4372], ["H", "2i", 0.2834, 0.9506, 0.4896], ["H", "2i", 0.369, 0.8609, 0.8582], ["H", "2i", 0.3193, 0.6966, 0.7688], ["H", "2i", 0.3775, 0.1953, 0.3561], ["H", "2i", 0.3693, 0.8526, 0.2145], ["H", "2i", 0.414, 0.1819, 0.8919], ["H", "2i", 0.4764, 0.6536, 0.2097], ["H", "2i", 0.497, 0.6711, 0.88], ["Pd", "1a", 0, 0, 0], ["Pd", "1h", 0.5, 0.5, 0.5], ["C", "2i", 0.0115, 0.3247, 0.8276], ["C", "2i", 0.108, 0.5172, 0.177], ["C", "2i", 0.2268, 0.6847, 0.9926], ["C", "2i", 0.2356, 0.0592, 0.5439], ["C", "2i", 0.2894, 0.2155, 0.4582], ["C", "2i", 0.3623, 0.7317, 0.8679], ["C", "2i", 0.4071, 0.1937, 0.6673], ["C", "2i", 0.4992, 0.2203, 0.7912], ["O", "2i", 0.2457, 0.5331, 0.0472], ["O", "2i", 0.3285, 0.0558, 0.672], ["Cl", "2i", 0.1464, 0.0934, 0.1734], ["Cl", "2i", 0.2053, 0.6257, 0.5279]], "relaxed_in": "r²SCAN+rVV10", "starting_structure": "a measured one from the Crystallography Open Database"}, "values": {"r²SCAN_gap_without_the_coupling_eV": 2.69, "r²SCAN_gap_with_the_coupling_eV": 2.65, "valence_top_at": "zone-boundary point k = (0.5, 0, 0.5)", "conduction_bottom_at": "zone-boundary point k = (0, 0.5, 0.5)", "valence_spin_splitting_meV": 0, "valence_spin_splitting_coefficient_α_eV_Å": 0, "conduction_spin_splitting_meV": 0, "conduction_spin_splitting_coefficient_α_eV_Å": 0}, "ground_state": {"method": "r²SCAN+rVV10", "program": "dft", "energy_above_hull_meV_per_atom": 217, "magnetic_order": "none"}, "notes_on_the_results": {"notes": ["Without the coupling, the valence edge at the zone-boundary point k = (0.5, 0, 0.5) has three levels within 259 meV. With it, the second pair of levels there lies 135 meV lower than the first, and the third 305 meV lower. The closest fit to one threefold level has a split-off energy of 148 meV. That doesn't count as a value, since without the coupling another level lies only 52 meV beyond them, and may be among those pairs.", "Without the coupling, the conduction edge isn't a threefold level that lies clear of the other bands, so it gets no split-off energy.", "The remaining notes are on the crystal's structure and ground state.", "Its volume ends 6% smaller than in the measured structure from which it began. The calculation leaves out thermal and zero-point expansion."]}, "run_times": {"this_property": ["r²SCAN single point, 2 runs (58 atoms): 17 s (3×3×3 k-mesh) and 29 s (72 k-points) on 16 vCPUs (Intel Xeon).", "r²SCAN single point with band energies, 2 runs (58 atoms, 3×3×3 k-mesh): 25 s (bands at 22 k-points) and 77 s (bands at 90 k-points) on 16 vCPUs (Intel Xeon).", "r²SCAN+SOC single point with band energies (58 atoms, 3×3×3 k-mesh, with a search for the band edges over many further k-points): 41 s on 16 vCPUs (AMD EPYC).", "Together these used 50 vCPU-minutes."]}}